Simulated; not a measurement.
{"material": "amorphous SiO₂/largely crystalline HfO₂ with an oxide layer of 50% Ga and 50% Sc", "family": "dipole layers between amorphous silica and largely crystalline hafnia", "design": {"dopant": "Ga", "codopant": "Sc", "share": 50}, "added_cations_1e14_per_cm2": {"Ga": 3.63, "Sc": 3.63}, "method": "Learned potentials made this structure. NEP89 quenched the two films, and PET-MAD relaxed them, and then, with every mass set to 25 u, melted the middle of the stack at 5000 K, held it at 3200 K for 4.5 ps, cooled it to 1400 K in 9 ps and then to 100 K, and relaxed it. r²SCAN at 500 eV (PAW, Γ point, dipole correction) then relaxed it for up to 12 steps, towards 0.12 eV/Å. Atoms tagged 0 stayed where the potentials put them, and those tagged 2 moved as one body. The undoped stacks' and crystalline oxides' values were calculated beforehand in the DFT code, with the same PAW files. A threshold shift is the vacuum step of a blank, which is the same stack with a layer of HfO₂, less this stack's.", "check_against_measurements": "This method missed its check: for six elements, differences between mean shifts were 0.32 V off, where 0.25 was allowed and predicting no change gives 0.44. That supports a large change's direction, and not its size. The other quantities are unchecked. No measured shift was compared for Ga. Measured with Sc alone, in other stacks: −0.05 V for a whole film of its oxide, with fixed charge taken out (Adachi et al., ECS Transactions 11(4), 157, 2007).", "limits": "There is no silicon channel, gate metal or fixed charge, and the layer was put at the interface by hand. The potentials have no explicit long-range electrostatics. PET-MAD's energies favour large dipoles more than r²SCAN's do, so it probably exaggerates differences between layers. The slab's free faces can set its gap. The melt's height is fixed by an assumed volume for each oxide, which the added thickness mostly repeats.", "note": "This is one small glass. Its step scatters from glass to glass by 0.6 to 1.2 V, depending on the layer, so only the mean of many is a prediction. A state's shares are as the DFT code divides it among the atoms, and another division would give other shares.", "zero_of_the_shifts": "The blank only adds HfO₂ to HfO₂, which should shift nothing, yet its vacuum step lies 0.26 ± 0.05 V from that of the stack with no layer, for an unknown cause. So the zero of these shifts is unsure by about that much, and those from the blank were mostly more negative than the measured ones. This layer's mean shift is negative from the blank and positive from the stack with no layer, so the calculation doesn't show which way it moves a threshold.", "threshold_shift_of_all_cells_V": {"mean": -0.052, "standard_error": 0.061, "cells": 126, "mean_from_the_stack_with_no_layer": 0.207}, "r2SCAN": {"vacuum_step_hafnia_less_silica_eV": -1.585, "slab_gap_eV": 3.788, "highest_filled_state_shares": {"Si": 0.0, "O": 0.95, "Hf": 0.05, "Ga": 0.0, "Sc": 0.0}, "lowest_empty_state_shares": {"Si": 0.0, "O": 0.5, "Hf": 0.49, "Ga": 0.0, "Sc": 0.0}, "threshold_shift_V": 0.424, "largest_force_left_eV_per_angstrom": 0.113, "dopants": {"Ga": {"effective_coordination_number": 3.71, "oxygen_bond_angstrom": 1.848, "share_of_its_oxygens_on_Si": 0.36, "share_of_its_oxygens_on_Hf": 0.71}, "Sc": {"effective_coordination_number": 5.34, "oxygen_bond_angstrom": 2.111, "share_of_its_oxygens_on_Si": 0.19, "share_of_its_oxygens_on_Hf": 0.9}}, "Si_O_Si_bridges": 44, "oxygens_on_one_Si": 8, "O_O_bonds": 0}, "structure_from_the_learned_potentials": {"cell_angstrom": [10.5, 10.5, 29.0], "elements": "Si Si O O Si O Si O Si Si O O O O O O Si O O Si O O Si O O O O O Si O O O O Si O O Si Si O O Si O Si Si O O Si Si O O O O O O Si O O O O O O O Si O O Si O Si Si O O Si O O O O O O Hf O Hf O O O Hf O O O O O O O Hf O O Hf O O O Hf O Hf Hf Hf Hf O Hf O Hf Hf O Hf O O O O O Hf O O Hf Hf O O Hf Hf O O O O O O O O O Hf Hf O O O Hf O Hf Hf O O Ga Sc O Ga Sc O Sc O O O O O O Sc O Ga Ga O", "tags": "01010000111000011101111001001111111001100001110001010110001110011110111022211112211121111122122211112122122121122121211221212111121112221121111211111111111111111111", "positions_angstrom": [[4.026, 0.804, 6.15], [7.943, 3.191, 11.89], [7.85, 9.579, 5.304], [7.606, 6.995, 10.003], [6.425, 9.243, 6.061], [7.815, 1.216, 8.518], [9.622, 6.257, 5.979], [5.628, 2.714, 8.797], [4.575, 7.966, 10.647], [2.691, 2.797, 10.654], [1.108, 5.568, 11.734], [0.784, 2.546, 5.459], [5.471, 4.987, 5.51], [0.204, 5.222, 5.278], [9.85, 6.064, 7.598], [5.154, 7.57, 9.172], [6.856, 1.99, 9.581], [1.568, 10.083, 9.567], [6.724, 6.075, 7.571], [6.368, 6.472, 9.084], [10.259, 4.491, 9.713], [3.474, 4.092, 10.08], [0.173, 4.3, 11.27], [9.876, 7.841, 5.632], [8.093, 5.905, 5.469], [3.774, 2.214, 11.7], [2.8, 4.302, 5.398], [1.184, 4.244, 7.472], [7.512, 8.337, 10.967], [6.094, 1.207, 10.81], [1.598, 6.216, 9.192], [2.411, 1.934, 9.33], [1.258, 3.072, 11.381], [4.751, 4.074, 9.075], [5.794, 5.111, 9.73], [3.598, 0.368, 7.683], [8.024, 10.09, 8.427], [1.935, 6.582, 10.749], [2.857, 8.16, 13.758], [4.524, 2.376, 5.994], [1.084, 0.961, 5.762], [5.212, 10.276, 5.677], [9.383, 9.387, 5.874], [1.652, 9.268, 13.766], [9.268, 4.159, 12.114], [1.293, 8.027, 11.04], [1.238, 4.073, 5.86], [2.177, 0.593, 8.472], [4.113, 4.438, 7.651], [5.273, 1.206, 13.438], [6.049, 7.687, 5.663], [3.538, 6.746, 11.056], [2.629, 0.649, 5.281], [7.979, 9.538, 9.944], [8.482, 1.47, 14.321], [6.734, 9.429, 7.664], [9.28, 9.691, 7.479], [1.032, 0.646, 7.35], [7.938, 2.963, 10.296], [3.662, 5.07, 14.119], [8.433, 8.441, 12.251], [10.432, 10.447, 5.18], [4.257, 4.004, 6.093], [8.926, 2.756, 15.29], [6.334, 3.368, 12.262], [2.065, 9.434, 10.952], [1.736, 10.155, 12.372], [0.467, 5.274, 8.492], [5.359, 1.988, 12.071], [5.932, 8.296, 11.502], [9.658, 0.35, 14.397], [6.55, 6.152, 5.976], [5.512, 9.773, 23.008], [7.978, 8.354, 21.665], [2.962, 9.897, 23.121], [0.327, 8.379, 13.954], [1.847, 10.299, 15.03], [0.272, 1.192, 21.134], [3.019, 2.751, 17.726], [10.485, 9.924, 23.164], [9.814, 1.35, 22.811], [1.612, 5.516, 15.711], [0.167, 8.075, 21.047], [4.359, 6.655, 18.934], [9.58, 4.688, 22.678], [4.053, 7.058, 16.05], [3.268, 2.507, 15.575], [7.267, 1.326, 17.614], [6.901, 3.438, 19.132], [0.03, 4.768, 20.937], [3.073, 6.554, 23.048], [8.002, 4.502, 21.494], [5.818, 1.639, 19.055], [0.577, 3.013, 22.957], [8.446, 6.38, 23.139], [6.733, 9.958, 21.438], [8.308, 1.875, 12.786], [3.825, 4.64, 17.319], [6.371, 5.602, 17.227], [10.288, 4.43, 15.839], [5.541, 1.298, 21.202], [5.469, 8.319, 18.904], [4.217, 8.236, 22.559], [1.906, 3.009, 21.432], [8.147, 10.087, 16.805], [2.729, 8.263, 21.145], [1.618, 9.96, 21.514], [7.134, 6.264, 19.548], [4.268, 1.05, 22.812], [0.344, 1.368, 18.853], [7.262, 0.823, 15.164], [9.639, 8.029, 22.716], [0.386, 6.44, 23.02], [5.52, 8.222, 20.938], [2.807, 4.801, 21.204], [1.763, 2.719, 19.393], [5.794, 1.74, 23.82], [5.394, 4.898, 18.961], [3.923, 9.35, 18.522], [8.664, 2.96, 23.52], [6.943, 6.328, 21.621], [8.858, 4.44, 19.463], [8.052, 0.87, 22.09], [1.7, 8.222, 17.252], [4.336, 4.937, 22.713], [8.2, 6.672, 17.234], [1.623, 6.559, 19.327], [9.839, 0.651, 17.137], [6.249, 6.49, 14.615], [3.493, 3.014, 22.882], [0.9, 9.931, 19.464], [5.418, 5.001, 21.041], [0.756, 3.241, 14.386], [5.565, 6.766, 22.995], [2.747, 1.145, 21.29], [1.7, 6.464, 21.45], [5.256, 5.172, 15.586], [6.08, 3.299, 15.766], [6.025, 4.293, 23.499], [4.38, 3.108, 19.279], [2.99, 9.808, 16.847], [6.632, 8.375, 17.216], [0.347, 8.047, 18.8], [6.854, 2.807, 22.58], [9.417, 2.597, 19.408], [9.616, 6.244, 18.647], [9.145, 8.941, 13.82], [2.793, 6.44, 17.679], [9.28, 6.157, 15.705], [2.44, 3.831, 14.646], [5.148, 1.393, 15.35], [4.519, 1.329, 17.527], [5.839, 8.278, 15.251], [4.626, 9.893, 15.656], [0.82, 3.125, 17.036], [9.146, 8.557, 17.748], [1.92, 0.914, 17.391], [7.927, 8.802, 15.181], [8.7, 4.3, 17.361], [0.678, 1.392, 15.666], [6.537, 10.142, 19.442], [2.753, 6.648, 14.701], [7.613, 2.937, 16.737], [3.672, 9.3, 10.738]]}, "structure_after_r2SCAN": {"cell_angstrom": [10.5, 10.5, 29.0], "elements": "Si Si O O Si O Si O Si Si O O O O O O Si O O Si O O Si O O O O O Si O O O O Si O O Si Si O O Si O Si Si O O Si Si O O O O O O Si O O O O O O O Si O O Si O Si Si O O Si O O O O O O Hf O Hf O O O Hf O O O O O O O Hf O O Hf O O O Hf O Hf Hf Hf Hf O Hf O Hf Hf O Hf O O O O O Hf O O Hf Hf O O Hf Hf O O O O O O O O O Hf Hf O O O Hf O Hf Hf O O Ga Sc O Ga Sc O Sc O O O O O O Sc O Ga Ga O", "tags": "01010000111000011101111001001111111001100001110001010110001110011110111022211112211121111122122211112122122121122121211221212111121112221121111211111111111111111111", "positions_angstrom": [[4.026, 0.804, 6.15], [8.034, 3.085, 11.92], [7.85, 9.579, 5.304], [7.659, 6.958, 9.972], [6.425, 9.243, 6.061], [7.815, 1.216, 8.518], [9.622, 6.257, 5.979], [5.628, 2.714, 8.797], [4.627, 7.925, 10.61], [2.75, 2.767, 10.681], [1.175, 5.523, 11.709], [0.784, 2.546, 5.459], [5.471, 4.987, 5.51], [0.204, 5.222, 5.278], [9.85, 6.064, 7.598], [5.202, 7.537, 9.142], [6.862, 1.994, 9.572], [1.571, 10.104, 9.595], [6.724, 6.075, 7.571], [6.406, 6.437, 9.084], [10.277, 4.482, 9.721], [3.504, 4.074, 10.102], [0.226, 4.26, 11.266], [9.876, 7.841, 5.632], [8.093, 5.905, 5.469], [3.831, 2.222, 11.774], [2.8, 4.302, 5.398], [1.184, 4.244, 7.472], [7.56, 8.293, 10.933], [6.1, 1.182, 10.774], [1.634, 6.184, 9.164], [2.481, 1.908, 9.356], [1.299, 3.026, 11.371], [4.758, 4.071, 9.072], [5.817, 5.088, 9.737], [3.598, 0.368, 7.683], [8.024, 10.09, 8.427], [1.988, 6.536, 10.716], [3.07, 7.779, 13.689], [4.524, 2.376, 5.994], [1.084, 0.961, 5.762], [5.212, 10.276, 5.677], [9.383, 9.387, 5.874], [1.893, 8.912, 13.71], [9.345, 4.075, 12.138], [1.339, 7.983, 10.966], [1.238, 4.073, 5.86], [2.177, 0.593, 8.472], [4.113, 4.438, 7.651], [5.397, 1.003, 13.37], [6.049, 7.687, 5.663], [3.588, 6.71, 11.022], [2.629, 0.649, 5.281], [7.999, 9.52, 9.937], [8.777, 1.206, 14.218], [6.734, 9.429, 7.664], [9.28, 9.691, 7.479], [1.032, 0.646, 7.35], [7.946, 2.946, 10.317], [3.993, 4.69, 14.057], [8.498, 8.353, 12.204], [10.432, 10.447, 5.18], [4.257, 4.004, 6.093], [9.272, 2.422, 15.245], [6.436, 3.247, 12.36], [2.139, 9.376, 10.909], [1.962, 9.945, 12.42], [0.467, 5.274, 8.492], [5.425, 1.908, 12.084], [5.982, 8.239, 11.477], [9.985, 0.12, 14.17], [6.55, 6.152, 5.976], [5.94, 9.311, 22.92], [8.405, 7.892, 21.578], [3.39, 9.435, 23.034], [0.536, 8.074, 13.827], [2.132, 9.874, 15.014], [0.702, 0.743, 21.053], [3.406, 2.316, 17.653], [10.913, 9.463, 23.076], [10.241, 0.888, 22.724], [1.982, 5.132, 15.69], [0.588, 7.61, 20.964], [4.77, 6.217, 18.85], [10.008, 4.226, 22.591], [4.425, 6.663, 15.952], [3.596, 2.091, 15.511], [7.65, 0.911, 17.537], [7.29, 2.99, 19.046], [0.465, 4.297, 20.858], [3.501, 6.092, 22.961], [8.429, 4.04, 21.407], [6.207, 1.201, 18.971], [1.005, 2.551, 22.87], [8.874, 5.918, 23.051], [7.161, 9.496, 21.35], [8.463, 1.741, 12.741], [4.211, 4.21, 17.249], [6.733, 5.172, 17.138], [10.653, 4.05, 15.815], [5.969, 0.836, 21.115], [5.833, 7.902, 18.818], [4.644, 7.775, 22.472], [2.334, 2.547, 21.344], [8.512, 9.662, 16.772], [3.157, 7.802, 21.058], [2.046, 9.498, 21.427], [7.57, 5.79, 19.452], [4.696, 0.588, 22.724], [0.742, 0.909, 18.763], [7.593, 0.492, 15.058], [10.066, 7.567, 22.628], [0.814, 5.978, 22.932], [5.934, 7.775, 20.848], [3.235, 4.34, 21.117], [2.159, 2.252, 19.315], [6.222, 1.279, 23.732], [5.78, 4.45, 18.872], [4.301, 8.925, 18.42], [9.092, 2.498, 23.432], [7.37, 5.867, 21.534], [9.287, 3.976, 19.4], [8.48, 0.408, 22.003], [2.08, 7.785, 17.169], [4.764, 4.476, 22.626], [8.56, 6.231, 17.256], [2.043, 6.125, 19.245], [10.217, 0.201, 17.02], [6.631, 6.092, 14.528], [3.921, 2.552, 22.795], [1.304, 9.479, 19.389], [5.848, 4.545, 20.955], [1.103, 2.879, 14.339], [5.993, 6.304, 22.908], [3.174, 0.684, 21.203], [2.128, 6.002, 21.363], [5.626, 4.781, 15.484], [6.436, 2.907, 15.712], [6.453, 3.831, 23.412], [4.769, 2.666, 19.215], [3.35, 9.378, 16.74], [7.003, 7.922, 17.14], [0.743, 7.6, 18.718], [7.282, 2.345, 22.493], [9.802, 2.117, 19.35], [10.053, 5.793, 18.603], [9.41, 8.761, 13.684], [3.188, 6.011, 17.594], [9.62, 5.757, 15.705], [2.797, 3.431, 14.584], [5.506, 1.002, 15.282], [4.909, 0.906, 17.441], [6.241, 7.885, 15.168], [4.99, 9.479, 15.552], [1.171, 2.684, 16.987], [9.492, 8.134, 17.751], [2.308, 0.49, 17.321], [8.282, 8.516, 15.111], [9.074, 3.882, 17.332], [1.029, 1.027, 15.573], [6.949, 9.696, 19.346], [3.092, 6.268, 14.636], [7.963, 2.546, 16.687], [3.731, 9.259, 10.614]]}, "run_times": ["melt and quench of 2 cells with the learned potential PET-MAD, 64 runs (164 atoms): 2,582 to 6,351 s each on 4 vCPUs (AMD EPYC, Intel Xeon).", "r²SCAN relaxation, 127 runs (164 atoms): 113 to 1,102 s each on 16 vCPUs (AMD EPYC, Intel Xeon).", "HSE06 single point, 4 runs (164 atoms): 692 to 893 s each on 16 vCPUs (AMD EPYC, Intel Xeon)."]}